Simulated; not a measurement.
{"formula": "Mg5InGa2", "space_group": "Imm2", "property": "optical response and colour of a metal", "method": {"name": "r²SCAN", "program": "dft", "known_error": "In our tests on 21 metals, its reflectance near 633 nm missed the measured one by 4 percentage points in the median, but by 19 to 28 in copper, TiN and AuAl₂, and in an earlier test by 38 in VN."}, "notes": ["The spectrum is that of independent particles, without local fields or spin–orbit coupling. The free electrons' damping isn't calculated, but taken as 0.1 eV. The transitions between bands are smeared by 0.1 eV, and their lifetimes, which would smooth peaks and dips, are left out.", "A reflectance is a flat surface's at normal incidence, and the colour is that of its mirror reflection in daylight. They and ε are means over polarisations. The film is free-standing and has that mean ε, and the sunlight is AM1.5G. The sphere is far smaller than the wavelength, and a value for a range is a mean over photon energy. The dip is the lowest clear local minimum from 390 to 750 nm, and its place is only rough.", "The lowest plasmon is taken as the first energy at which ε₁ rises through zero with an ε₂ under 2, or under 5 if that zero is sharp. The strongest peak of energy loss can lie far higher. Over 8 eV ε₁ often grazes zero, so the plasmon can be many eV wide, and another zero could have counted. Its energy hasn't been tested against measurement."], "structure": {"cell": {"a": 6.166, "b": 8.216, "c": 6.482}, "sites": [["Mg", "2a", 0, 0, 0], ["Mg", "8e", 0.2449, 0.2739, 0.2249], ["In", "2a", 0, 0, 0.4553], ["Ga", "2b", 0, 0.5, 0.5104], ["Ga", "2b", 0, 0.5, 0.9314]], "relaxed_in": "r²SCAN", "starting_structure": "a calculated one from the Alexandria database"}, "values": {"unscreened_plasma_energy_of_free_electrons_eV": 7.15, "least_unscreened_plasma_energy_over_polarisations_eV": 5.61, "polarisation_of_plasmon_and_onset": "along b", "lowest_plasmon_eV": 12.19, "interband_onset_eV": null, "reflectance_percent": {"450 nm": 81, "550 nm": 81, "633 nm": 79, "650 nm": 79}, "permittivity_at_633_nm": {"ε1": -29, "ε2": 27}, "dip_in_reflectance": {"wavelength_nm": 660, "reflectance_percent": 79}, "interband_ε2": {"0.5 eV": 118, "0.75 eV": 57, "1 eV": 58, "1.25 eV": 48, "1.5 eV": 37, "2 eV": 25, "3 eV": 8.2, "5 eV": 1.3}, "plasmonic_quality_−ε1/ε2_at_633_nm": 1.1, "colour_CIELAB": {"L*": 92, "a*": -1, "b*": 0, "C*": 1}, "sunlight_absorbed_by_an_opaque_piece_percent": 18, "daylight_through_a_10_nm_film_percent": 14, "width_of_hyperbolic_range_eV": 0.0, "absorption_of_a_small_sphere_in_water_um2_per_um3": {"400 to 700 nm": 6.9, "700 to 1350 nm": 1.9}, "mean_interband_ε2_from_800_to_2500_nm": 58}, "ground_state": {"method": "r²SCAN", "program": "dft", "energy_above_hull_meV_per_atom": 66, "magnetic_order": "none"}, "notes_on_the_results": {"notes": ["The free electrons' plasma energy is 7.15 eV (7.5 along a, 8.1 along b and 5.6 along c). The plasmon is given for light polarised along b, where the crystal conducts best. With the transitions between bands, the lowest plasmon lies at 12.19 eV, where that polarisation's ε₁ rises through zero and ε₂, with the free electrons' part, is 0.09.", "For light polarised along b, the ε₂ of the transitions between bands is already over 1 at 0.3 eV, the lowest energy that is looked at, so no onset is given. A clear window, in which it stays under 1 just above the plasmon, is looked for only where the plasmon lies under 5 eV.", "At 633 nm, by axis, ε is −31 + 30i along a, −17 + 22i along b and −38 + 28i along c. Depending on the polarisation, it reflects 80% along a, 73% along b and 84% along c, a contrast of 11 points.", "The absorption of a small sphere of it in water has no strong, clear peak between 0.5 and 5 eV, but rises to 96 μm² per μm³ by 5 eV. The sphere's plasmon needs ε₁ near −3.5 and a small ε₂.", "From 0.79 eV to 1.00 eV, ε₁ is negative for one polarisation and positive for another. But to count as hyperbolic it has to be larger in size than ε₂ in both, and no such range is 0.05 eV wide. Within that stretch it comes nearest at 0.84 eV, where ε is −87 + 48i along a, −119 + 55i along b and 7.2 + 87i along c."]}, "run_times": {"this_property": ["r²SCAN single point with independent-particle optics (8 atoms, 7×7×7 k-mesh, 96 bands, k·p interpolation between the k-points): 1.7 min on 4 vCPUs (AMD EPYC)."]}}